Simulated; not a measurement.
{"formula": "BaO2", "space_group": "I4/mmm", "property": "relaxed structure and ground state", "method": {"name": "LDA", "program": "dft", "in_general": "The crystal is relaxed with density functional theory in a plane-wave PAW code, using LDA, the local density approximation, with spin. DFT starts from a learned potential's guess (PET-MAD or PET-OMat) where that lies near the starting structure, and from the starting structure too where the guess goes far. A few collinear magnetic orders are tried wherever a moment survives, and the relaxation keeps the starting symmetry unless such an order lowers it. All this is at 0 K, for perfectly ordered crystals, without zero-point energy, spin–orbit coupling, a Hubbard U or long-range dispersion forces.", "caveats": ["Its PAW files were made for PBE, and in tests two programs' LDA formation energies typically differed by 0.01 eV per atom, and by 0.02 in oxides."]}, "structure": {"cell": {"a": 3.734, "c": 6.64}, "sites": [["Ba", "2a", 0, 0, 0], ["O", "4e", 0, 0, 0.3908]], "relaxed_in": "LDA", "starting_structure": "a measured one from the Crystallography Open Database", "before_relaxation": {"space_group": "I4/mmm", "cell": {"a": 3.811, "c": 6.822}, "sites": [["Ba", "2a", 0, 0, 0], ["O", "4e", 0, 0, 0.391]]}}, "values": {"volume_Å3_per_atom": 15.43, "density_g_per_cm3": 6.07, "formation_energy_eV_per_atom": -2.254, "band_gap_eV": 1.93, "least_direct_gap_eV": 1.93, "magnetic_order": "none"}, "measured": ["Measured at an unlisted temperature: a = 3.811 Å and c = 6.822 Å (Wong-Ng and Roth, Physica C Superconductivity, 1994; COD 9013413). The relaxed volume is 6.6% smaller. In the measured cell, the relaxed fractional coordinates put every atom within 0.01 Å of its measured place."], "notes_on_the_results": {"notes": ["Relaxed BaO₂: space group I4/mmm, 3 atoms in the primitive cell, 15.43 Å³ per atom, 6.07 g/cm³", "Neighbours: Ba has 10 O (2 at 2.59 and 8 at 2.74 Å). O has 1 O at 1.45 Å and 5 Ba (1 at 2.59 and 4 at 2.74 Å). The shortest Ba–Ba distance is 3.73 Å.", "Formation energy: −2.254 eV per atom, from bcc Ba (space group Im-3m) and O₂ molecules.", "Magnetism: no moments survive from a start with parallel spins.", "Band gap (LDA): 1.93 eV, direct, at the zone-boundary point k = (0, 0, 1). Here k is in the reciprocal axes of the conventional cell."]}, "run_times": {"this_calculation": ["The learned potential PET-MAD, first guess at the structure, which DFT may not use (3 atoms): 10 s on 4 vCPUs (AMD EPYC).", "LDA single point, 2 runs (3 atoms): 1 s (800 k-points) and 2 s (200 k-points, spin-polarised) on 4 vCPUs (Intel Xeon).", "LDA relaxation (3 atoms, 200 k-points, 7 steps): 5 s on 4 vCPUs (Intel Xeon).", "LDA single point with band energies, 2 runs (3 atoms, 200 k-points): 1 s (bands at 3 k-points) and 2 s (bands at 114 k-points) on 4 vCPUs (Intel Xeon).", "Together these used 84 vCPU-seconds."]}}